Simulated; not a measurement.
{"formula": "LaAuAl", "space_group": "P-6m2", "property": "orbital make-up of the electronic states", "method": {"name": "r²SCAN, with Löwdin's projections of the states", "program": "our DFT code", "known_error": "In our tests on 61 crystals, our DFT code and VASP agreed within 0.05 eV on a centre and 1 point on a share nine times in ten, but another choice of orbitals often changes a share by 10 to 60% of itself, and typically moves a centre by 0.1 eV, or by 0.3 for an early metal's d and 0.7 for a metal's p."}, "notes": ["Our DFT code projects the states on free atoms' orbitals, made orthogonal by Löwdin's method, and our own script averages over energy, so counts and shares are approximate.", "A shell's centre is the mean energy of the middle 80% of its filled states, over all its element's atoms, and its marks are the means around their 10% and 90% points. Its count includes its share of the bonds, so a formally empty shell has one too.", "Energies are from the Fermi level, and states are counted down to −12 eV, or −17 for La 5d and Al 3p. A shell may have gaps between its marks, so its centre is a mean and needn't be a level. Weight in a distant band can pull a mark far out, and the centre too.", "Densities of states are of both spins, and are converged to about 5%, except beside narrow peaks and in dips. Those at the Fermi level are averaged over about 0.1 eV, so beside a steep edge they take in its tail.", "The rest of the states lies in shells that aren't named, such as most elements' outer s, or in no orbital, as between the atoms. Most metals' empty p shells aren't projected on, so their neighbours' counts and shares take in part of that weight.", "The d shell of La is wide enough to take in part of the neighbours' states, so its weight in the filled states and at the Fermi level can be too high.", "The f shell of La is empty in the free atom, so its count is mixed in from other states, and its weight in the filled states and at the Fermi level depends much on the projection.", "These states are calculated without spin–orbit coupling, which would split Au 5d."], "caution": "The crystal's structure or ground state is in some doubt; see the notes after the results.", "values": {"filled_shells": {"La 5d": {"electrons_per_atom": 2.2, "centre_eV": -2.4, "lower_mark_eV": -6.0, "upper_mark_eV": -0.3}, "La 4f": {"electrons_per_atom": 0.2, "centre_eV": -1.69, "lower_mark_eV": -5.1, "upper_mark_eV": -0.2}, "Au 5d": {"electrons_per_atom": 9.5, "centre_eV": -5.01, "lower_mark_eV": -5.7, "upper_mark_eV": -4.2}, "Al 3p": {"electrons_per_atom": 2.3, "centre_eV": -2.02, "lower_mark_eV": -5.5, "upper_mark_eV": -0.4}}, "states_at_the_fermi_level_per_eV_per_atom": 0.55, "mean_states_per_eV_per_atom_in_ranges_from_the_fermi_level": {"−1.5 to 0 eV": 0.66, "−0.3 to 0 eV": 0.47, "0 to 0.3 eV": 0.71, "0 to 1.5 eV": 0.65}, "shares_at_the_fermi_level_percent": {"La 5d": 50, "Al 3p": 24, "La 4f": 5, "Au 5d": 3, "the rest": 18}, "states_at_the_fermi_level_per_eV_per_atom_of_its_element": {"La 5d": 0.81, "La 4f": 0.087, "Au 5d": 0.047, "Al 3p": 0.39}}, "structure": {"cell": {"a": 4.64, "c": 7.763}, "sites": [["La", "1a", 0, 0, 0], ["La", "1b", 0, 0, 0.5], ["Au", "2h", "1/3", "2/3", 0.2449], ["Al", "2i", "2/3", "1/3", 0.2758]], "relaxed_in": "r²SCAN", "starting_structure": "a calculated one from the Alexandria database"}, "ground_state": {"method": "r²SCAN", "program": "our DFT code", "energy_above_hull_meV_per_atom": 31, "magnetic_order": "none"}, "notes_on_the_results": {"notes": ["Within 1.5 eV of the Fermi level the density of states, per eV and atom and averaged over about 0.1 eV, is highest (1.12) at −0.45 eV. It stays above half of that from −0.68 to −0.23 eV. Within 1.5 eV of the Fermi level it is lowest (0.34) at the lower end of that range.", "The remaining notes are on the crystal's structure and ground state.", "The crystal lies 31 meV per atom above another structure of this formula, one from OQMD in space group Imm2.", "Another structure of this formula, one from the Materials Project in space group Pnma, lies 9 meV per atom below the crystal."]}, "run_times": {"this_property": ["Our DFT code, r²SCAN single point with density of states (6 atoms, 405 k-points, 2,304-point k-mesh for the density of states): 60 s on 4 vCPUs (Intel Xeon)."]}}